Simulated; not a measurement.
{"material": "amorphous Si₅₆B₂₀La₁₄Y₁₀ oxide", "family": "silicate glasses and oxynitrides", "design": {"base": "Si", "second": "Y", "second_percent": 10, "third": "B", "third_percent": 20, "fourth": "La", "fourth_percent": 14, "nitrogen": 0}, "nominal_atomic_percent": {"B": 7.19, "La": 5.04, "O": 64.03, "Si": 20.14, "Y": 3.6}, "method": "The learned potential PET-MAD-S 1.6 cooled 6 melts of about 100 atoms (starting temperature 3800 to 4400 K) at 110 to 120 K/ps, with its pressure corrected to DFT's, to 45% of their starting temperature, and then to 300 K in a few ps. r²SCAN+rVV10 then relaxed each glass's atoms and volume at 0 K. Springs kept the hot anions from pairing. So fast a quench leaves more disorder than a real glass has, and the composition may really crystallise or unmix. VASP then calculated the cells in r²SCAN+rVV10 at one k-point, without spin. A cell counts as relaxed if no force is over 0.15 eV/Å. A learned potential proposes how the ions follow a strain or a field, and directions in which it slides are pinned. That can leave one cell's modulus a fifth too high. The moduli are Voigt's averages, an upper bound. Neighbours are counted within 1.32 times the cation's usual distance to its three nearest anions, and their means are over the cations. The mean bond length averages each kind of bond's median. The formation energy is from the elements' crystals and molecules, whose runs had their own cutoff and k-meshes, with no correction. ε∞ and the Born charges are plain r²SCAN's. The spectrum is VASP's r²SCAN+U, with a U of 3 eV on La's 4f shell, in Dudarev's form. It is of independent electrons on a 2×2×2 mesh, with the empty bands raised by HSE06's shift from r²SCAN+U's levels. Tauc's line is fitted where α is 30,000 to 200,000 per cm, and no gap is given where it ends well below the cells' lowest transitions. The index is at 633 nm, from ε∞ in a finite field, with that spectrum's dispersion.", "check_against_measurements": {"summary": "Against measurements on dense films and bulk glasses of oxides and oxynitrides, this method's mean error, and its root-mean-square error in a change, were: density 1% low and 5% (45 cases); Young's modulus 18% low and 21% (29 cases); index 1% high and 3% (34 cases); dielectric constant κ 3% low and 37% (76 cases); Tauc gap 13% low and 23% (31 cases, and 1 with no value). Over amorphous materials of all sorts, they were 1% high and 2% for 50 bond lengths, and 1% high and 13% for 53 coordination numbers. No formation energy or thermal conductivity was compared. Those cases had no U on La, so the Tauc gap and the index with it haven't been compared with measurements.", "properties": {"density": {"bar": "met", "least_change_taken_as_resolved": "12%"}, "Young's modulus": {"bar": "missed, with an error in a change of 21% (23% among films), against a bar of 11% and 64% for predicting no change", "least_change_taken_as_resolved": "26%"}, "refractive index": {"bar": "missed, with an error in a change of 4.1% among films, against a bar of 3.5% and 19% for predicting no change", "least_change_taken_as_resolved": "7%"}, "dielectric constant κ": {"bar": "missed, with an error in a change of 37% (45% among films), against a bar of 15% and 90% for predicting no change", "least_change_taken_as_resolved": "57%"}, "Tauc gap": {"bar": "missed, with an error in a change of 23%, against a bar of 9% and 39% for predicting no change", "least_change_taken_as_resolved": "26%"}, "mean bond length": {"bar": "missed, with an error in a change of 2.7% among films, against a bar of 2% and 22% for predicting no change", "least_change_taken_as_resolved": "4%"}, "mean coordination number": {"bar": "missed, with an error in a change of 13% (15% among films), against a bar of 10% and 69% for predicting no change", "least_change_taken_as_resolved": "17%"}}}, "density_g_per_cm3": {"mean": 3.277, "standard_error": 0.03, "cells": 6}, "youngs_modulus_gpa": {"mean": 65.507, "standard_error": 1.428, "cells": 6}, "refractive_index": {"mean": 1.64, "standard_error": 0.008, "cells": 4}, "static_dielectric_constant": {"mean": 7.85, "standard_error": 0.303, "cells": 4}, "tauc_gap_ev": {"mean": 6.538, "standard_error": 0.078, "cells": 4}, "mean_coordination": {"mean": 4.493, "standard_error": 0.027, "cells": 6}, "mean_bond_length_angstrom": {"mean": 1.884, "standard_error": 0.009, "cells": 6}, "formation_energy_ev_per_atom": {"mean": -3.102, "standard_error": 0.007, "cells": 6}, "reuss_lower_bound_on_youngs_modulus_gpa": 56.27, "neighbours": {"B": {"O": {"number": 3.186, "median_distance_angstrom": 1.383}}, "La": {"O": {"number": 6.871, "median_distance_angstrom": 2.53}}, "O": {"B": {"number": 0.355, "median_distance_angstrom": 1.383}, "La": {"number": 0.552, "median_distance_angstrom": 2.53}, "Si": {"number": 1.256, "median_distance_angstrom": 1.625}, "Y": {"number": 0.363, "median_distance_angstrom": 2.289}}, "Si": {"O": {"number": 4.008, "median_distance_angstrom": 1.625}}, "Y": {"O": {"number": 6.364, "median_distance_angstrom": 2.289}}}, "spectrum": {"note": "Near and below the gap it includes the defect states that so fast a quench leaves.", "photon_energy_ev": [5.5, 6.0, 6.5, 7.0, 7.5, 8.0, 8.5, 9.0, 9.5], "epsilon_2": [0.0, 0.003, 0.029, 0.142, 0.393, 0.913, 1.53, 1.918, 2.172]}, "notes_on_the_results": {"remarks": ["HSE06's highest filled and lowest empty levels at Γ, which may be a defect's, lie 5.94, 6.16, 5.73, 6.20 eV apart in the cells. It puts the six levels on each side of the gap 1.18 eV further apart, on average, than r²SCAN+U does.", "Tauc's line is fitted to the cells' mean r²SCAN+U spectrum of independent electrons, raised by that much, where α is 30,000 to 200,000 cm⁻¹. α first reaches 10,000 cm⁻¹ at 6.75 eV and 100,000 cm⁻¹ at 7.65 eV.", "The cells' own indices are 1.661, 1.630, 1.643, 1.628, and those cells' mean density is 3.298 g/cm³."]}, "run_times": ["melt and quench on the learned potential PET-MAD-S 1.6 (with VASP's single points, to correct its pressure), 6 runs (100 to 103 atoms): 6,202 to 6,878 s each on 4 vCPUs (AMD EPYC).", "r²SCAN+rVV10 relaxation in VASP, 6 runs (100 to 103 atoms): 503 to 4,855 s each on 16 vCPUs (AMD EPYC, Intel Xeon).", "r²SCAN response to a field in VASP, 4 runs (100 atoms): 1,839 to 2,749 s each on 16 vCPUs (AMD EPYC, Intel Xeon).", "r²SCAN+rVV10 force constants in VASP, 4 runs (100 atoms): 648 to 889 s each on 16 vCPUs (AMD EPYC, Intel Xeon).", "r²SCAN+rVV10 elastic constants in VASP, 6 runs (100 to 103 atoms): 1,051 to 1,396 s each on 16 vCPUs (AMD EPYC).", "HSE06 levels in VASP, 4 runs (100 atoms): 211 to 278 s each on 16 vCPUs (AMD EPYC).", "r²SCAN response to a field in VASP (again, by damped steps, as the Born charges had missed their sum rule), 2 runs (100 atoms): 1,591 to 5,753 s each on 16 vCPUs (AMD EPYC, Intel Xeon).", "r²SCAN+U levels in VASP, 4 runs (100 atoms): 151 to 273 s each on 4 vCPUs (AMD EPYC).", "r²SCAN+U optical spectrum in VASP, 4 runs (100 atoms): 386 to 765 s each on 16 vCPUs (AMD EPYC)."]}